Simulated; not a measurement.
{"formula": "Mg3Pt2", "space_group": "Immm", "property": "orbital make-up of the electronic states", "method": {"name": "r²SCAN, with Löwdin's projections of the states", "program": "our DFT code", "known_error": "In our tests on 61 crystals, our DFT code and VASP agreed within 0.05 eV on a centre and 1 point on a share nine times in ten, but another choice of orbitals often changes a share by 10 to 60% of itself, and typically moves a centre by 0.1 eV, or by 0.3 for an early metal's d and 0.7 for a metal's p."}, "notes": ["Our DFT code projects the states on free atoms' orbitals, made orthogonal by Löwdin's method, and our own script averages over energy, so counts and shares are approximate.", "A shell's centre is the mean energy of the middle 80% of its filled states, over all its element's atoms, and its marks are the means around their 10% and 90% points. Its count includes its share of the bonds, so a formally empty shell has one too.", "Energies are from the Fermi level, and states are counted down to −12 eV. A shell may have gaps between its marks, so its centre is a mean and needn't be a level. Weight in a distant band can pull a mark far out, and the centre too.", "Densities of states are of both spins, and are converged to about 5%, except beside narrow peaks and in dips. Those at the Fermi level are averaged over about 0.1 eV, so beside a steep edge they take in its tail.", "These states are calculated without spin–orbit coupling, which would split Pt 5d."], "caution": "Some of these results are doubtful; see the notes after them.", "values": {"filled_shells": {"Pt 5d": {"electrons_per_atom": 9.4, "centre_eV": -3.37, "lower_mark_eV": -4.7, "upper_mark_eV": -2.0}}, "states_at_the_fermi_level_per_eV_per_atom": 0.31, "mean_states_per_eV_per_atom_in_ranges_from_the_fermi_level": {"−1.5 to 0 eV": 0.28, "−0.3 to 0 eV": 0.3, "0 to 0.3 eV": 0.3, "0 to 1.5 eV": 0.3}, "shares_at_the_fermi_level_percent": {"Pt 5d": 17, "the rest": 83}, "states_at_the_fermi_level_per_eV_per_atom_of_its_element": {"Pt 5d": 0.13}}, "structure": {"cell": {"a": 4.202, "b": 5.69, "c": 7.398}, "sites": [["Mg", "2a", 0, 0, 0], ["Mg", "4j", 0.5, 0, 0.302], ["Pt", "4h", 0, 0.2295, 0.5]], "relaxed_in": "r²SCAN", "starting_structure": "a calculated one from the Alexandria database"}, "ground_state": {"method": "r²SCAN", "program": "our DFT code", "energy_above_hull_meV_per_atom": 24, "magnetic_order": "none"}, "notes_on_the_results": {"notes": ["Within 1.5 eV of the Fermi level the density of states, per eV and atom and averaged over about 0.1 eV, is highest (0.34) at +1.15 eV. Within 1.5 eV of the Fermi level it is lowest (0.24) at +0.40 eV.", "The rest of the states lies in shells that aren't named, such as most elements' outer s, or in no orbital, as between the atoms. At the Fermi level it is so large that the named shells are a poor description. Most metals' empty p shells aren't projected on, so their neighbours' counts and shares take in part of that weight.", "The remaining notes are on the crystal's structure and ground state.", "The crystal lies 24 meV per atom above another structure of this formula, one from our own calculations in space group C2/c."]}, "run_times": {"this_property": ["Our DFT code, r²SCAN single point with density of states (5 atoms, 11×11×11 k-mesh, 19×19×19 k-mesh for the density of states): 21 s on 16 vCPUs (AMD EPYC)."]}}